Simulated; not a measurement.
{"formula": "Nb2S9", "space_group": "P-1", "property": "point defect", "of": {"defect": "Cl on S's site", "site": ["S", "2i", 0.3978, 0.0927, 0.2061]}, "method": {"name": "HSE06 supercell at one k-point, with the atoms held where r²SCAN+rVV10 left them after a search in PBEsol, and corrected for its size", "program": "VASP 6.6.1, with our DFT code for the band gap and the permittivities, and pydefect 0.10.1 for the correction"}, "notes": ["Only the nearest neighbours are listed, so longer bonds may be left out.", "The remaining notes are on the crystal's structure and ground state.", "The gap in r²SCAN+rVV10 is typically 20 to 30% too narrow, by our tests."], "caution": "Some of these results are doubtful; see the notes after them.", "values": {"host_band_gap_eV": 2.04, "stable_charges": [0, -1], "transition_levels": [{"charges": "0/-1", "above_valence_band_eV": 0.63, "below_conduction_band_eV": 1.41}]}, "structure": {"cell": {"a": 7.793, "b": 8.143, "c": 7.886, "alpha": 98.66, "beta": 91.12, "gamma": 94.31}, "sites": [["Nb", "2i", 0.0921, 0.1371, 0.1006], ["Nb", "2i", 0.4133, 0.3958, 0.3591], ["S", "2i", 0.0087, 0.5847, 0.7934], ["S", "2i", 0.0323, 0.8592, 0.1928], ["S", "2i", 0.0916, 0.3104, 0.4102], ["S", "2i", 0.1781, 0.0031, 0.8114], ["S", "2i", 0.2301, 0.4304, 0.084], ["S", "2i", 0.3503, 0.6933, 0.4632], ["S", "2i", 0.3978, 0.0927, 0.2061], ["S", "2i", 0.4258, 0.3343, 0.6635], ["S", "2i", 0.4398, 0.7371, 0.8947]], "relaxed_in": "r²SCAN+rVV10", "starting_structure": "a guess, made by putting other elements into another crystal's structure, and relaxing or resizing it with learned potentials"}, "ground_state": {"method": "r²SCAN+rVV10", "program": "our DFT code", "energy_above_hull_meV_per_atom": 26, "magnetic_order": "none"}, "notes_on_the_results": {"notes": ["Charges from +1 to −1 were calculated, in a supercell of 66 atoms whose images lie 11.2 Å apart. There, at one mean-value k-point, away from Γ, VASP relaxed twelve defect structures with PBEsol, and then, with r²SCAN+rVV10, the best at each charge that the defect held. A relaxation stops, often at its first step in the second functional, once it is predicted to gain under 4 meV more in the first or 8 meV in the second, and that gain is counted. One that runs out of steps may have up to 50 meV left. The size correction (after Kumagai and Oba) uses a static permittivity of 5.3 to 9.1 by axis. Of three sites it is on the one that is lowest at a charge of +1, by 0.21 and 0.52 eV in PBEsol. Its other charges were started only there, and on another site its levels may differ. Of the nine sites that S has, only three were calculated.", "VASP then ran HSE06 on three of the defect's structures and on the perfect cell, with the atoms held. Those are the states that were stable in r²SCAN or might become so, and the hybrid hasn't tested any other charge. The valence-band top is the perfect cell's highest level, moved by r²SCAN's step from its k-point to the true top, and the gap of 2.0 eV is HSE06's by our DFT code.", "As the Fermi level rises through the gap, the defect's charge goes from 0 to −1. (0/−1) lies 0.63 eV above the valence-band top and 1.41 eV below the conduction-band bottom. No positive state was found to be stable in the gap (though the crossing (+1/0) lies only 0.07 eV inside the valence band).", "Counting from the valence-band top, the study from r²SCAN+rVV10's energies, in the same gap, has (0/−1) at 0.69 eV.", "At a charge of 0, with one unpaired electron and 79% of the atoms' spin on two Nb, it has 2 Nb at 2.58 Å and 1 S at 3.12 Å, where S had 1 S at 2.06 Å and 2 Nb at 2.57 Å, and lies 0.6 Å off the site, and one S atom has moved 0.9 Å off its site. At a charge of −1, it has 2 Nb at 2.57 to 2.65 Å and 1 S at 3.10 Å, where S had 1 S at 2.06 Å and 2 Nb at 2.57 Å, and lies 0.6 Å off the site, and one S atom has moved 0.9 Å off its site.", "At a charge of +1, HSE06 leaves a force of 0.9 eV/Å, net of any in the perfect cell, on an atom of a localised state that misses being stable by 0.07 eV, so that state might gain up to some tenths of an eV by relaxing."], "on_the_method": {"known_error": "Twenty donors' levels were 0.13 eV from measured ones on average, but the eight deeper than 0.1 eV were 0.3 off and the worst 1.2."}}, "run_times": {"this_property": ["Our DFT code, r²SCAN single point (22 atoms, 3×3×3 k-mesh): 8 s on 4 vCPUs (AMD EPYC).", "Our DFT code, r²SCAN single point (22 atoms, 90 k-points): 12 s on 16 vCPUs (AMD EPYC).", "Our DFT code, r²SCAN single point with band energies, 3 runs (22 atoms, 3×3×3 k-mesh): from 7 s (bands at 15 k-points) to 18 s (bands at 107 k-points) on 16 vCPUs (AMD EPYC), summing to 35 s.", "Our DFT code, HSE06 single point with band energies (22 atoms, 36 k-points, bands at 3 k-points): 4.4 min on 32 vCPUs (AMD EPYC).", "Our DFT code, r²SCAN single point with band energies (22 atoms, 48 k-points, bands at 4 k-points): 10 s on 16 vCPUs (AMD EPYC).", "Our DFT code, r²SCAN DFPT Γ-point phonons, permittivity and Born charges with their ground state (22 atoms, 48 k-points, further k-points of its own for the field's response): 2.6 min on 16 vCPUs (AMD EPYC).", "pydefect, finite-size charge corrections, 13 runs: 2 to 3 s each on 4 vCPUs (AMD EPYC), summing to 32 s.", "Its runs, timed or not, include those on the perfect crystal, and the semilocal search for the defect's structures."]}}